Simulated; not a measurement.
{"formula": "Cu4O3", "space_group": "I4_1/amd", "property": "relaxed structure and ground state", "method": {"name": "PBEsol", "program": "VASP 6.6.1", "in_general": "The crystal is relaxed with density functional theory in VASP, a plane-wave PAW code, using PBEsol, a GGA functional, with spin. DFT starts from a learned potential's guess (PET-MAD or PET-OMat) where that lies near the starting structure, and from the starting structure too where the guess goes far. A few collinear magnetic orders are tried wherever a moment survives, and the relaxation keeps the starting symmetry unless such an order lowers it. All this is at 0 K, for perfectly ordered crystals, without zero-point energy, spin–orbit coupling, a Hubbard U or long-range dispersion forces. VASP gives the energies, forces and stresses, and our own optimiser moves the atoms and the cell, with the stress corrected for the finite cutoff.", "caveats": ["The ground state's runs didn't search the filling of the open d or f shell, so a state of lower energy, perhaps with a gap, may have been missed."]}, "structure": {"origin_choice": 2, "cell": {"a": 5.804, "c": 9.775}, "sites": [["Cu", "8c", 0, 0, 0], ["Cu", "8d", 0, 0, 0.5], ["O", "4a", 0, 0.75, 0.125], ["O", "8e", 0, 0.25, 0.137]], "relaxed_in": "PBEsol", "starting_structure": "a measured one from the Crystallography Open Database", "before_relaxation": {"space_group": "I4_1/amd", "origin_choice": 2, "cell": {"a": 5.837, "c": 9.932}, "sites": [["Cu", "8c", 0, 0, 0], ["Cu", "8d", 0, 0, 0.5], ["O", "4a", 0, 0.75, 0.125], ["O", "8e", 0, 0.25, 0.1327]]}}, "values": {"volume_Å3_per_atom": 11.76, "density_g_per_cm3": 6.09, "formation_energy_eV_per_atom": -0.504, "band_gap_eV": 0.0, "magnetic_order": "antiferromagnetic", "net_spin_moment_μB_per_formula_unit": 0.0, "largest_atomic_spin_moment_μB": 0.38}, "measured": ["Measured at an unlisted temperature: a = 5.837 Å and c = 9.932 Å (O’Keeffe and Bovin, American Mineralogist 63, 180, 1978; COD 9000603). The relaxed volume is 2.7% smaller. In the measured cell, the relaxed fractional coordinates put every atom within 0.05 Å of its measured place."], "notes_on_the_results": {"notes": ["Relaxed Cu₄O₃: space group I4_1/amd, 14 atoms in the primitive cell, 11.76 Å³ per atom, 6.09 g/cm³", "Neighbours: Cu1 has 4 O (2 at 1.90 and 2 at 1.97 Å) and 4 Cu at 2.90 Å [CuO₄ square, angles 83 to 97°]. Cu2 has 2 O at 1.82 Å (180° apart) and 4 Cu at 2.90 Å. O1 has 4 Cu at 1.90 Å. O2 has 4 Cu (2 at 1.82 and 2 at 1.97 Å).", "Formation energy: −0.504 eV per atom, from fcc Cu (space group Fm-3m) and O₂ molecules.", "Magnetism: antiferromagnetic, with no net moment. Spins are opposed in half of the Cu1–Cu1 pairs at 2.90 Å and in 3/4 at 3.19 Å. The moments within atomic spheres, whose radii are about 0.4 of each atom's shortest bond and so grow with it, are Cu1 ±0.38; O2 ±0.11 and 0.00 μB. DFT often gives a metal weak moments that the real one lacks, so these may not be real.", "This is the lowest state found from nine collinear starts. On the structure relaxed from parallel spins, rougher runs with fewer k-points give the states these energies in meV per magnetic atom, by the share of Cu1–Cu1 pairs that are opposed: this order (half at 2.91 Å, 3/4 at 3.19 Å and half at 5.67 Å), −2.6; parallel (0.3 μB on Cu), 0; half at 2.91 Å, 1/4 at 3.19 Å and half at 5.67 Å, +0.8; all at 2.91 Å, half at 3.19 Å and none at 5.67 Å, +1.0. With each relaxed and with the full k-points, this state lies 6.2 meV per magnetic atom below parallel spins. The list leaves out further states, from +1.3 up. The atoms that count as magnetic here are half of the Cu.", "This order strains the crystal by up to 0.4% and shifts atoms by up to 0.03 Å, which is averaged out in the structure above.", "Band gap (PBEsol): none, as the valence and conduction bands overlap, by at least 0.04 eV. The density of states at the Fermi level, averaged over about 0.1 eV, is 0.18 per eV per atom."]}, "run_times": {"this_calculation": ["VASP, PBEsol single point, 7 runs (14 atoms): from 42 s (144 k-points, light settings) to 4.9 min (144 k-points, spin-polarised, light settings) on 16 vCPUs, summing to 13 min.", "VASP, PBEsol single point, 6 runs (28 atoms, spin-polarised): from 2.8 min to 5.7 min (both of those: 72 k-points, light settings) on 32 vCPUs, summing to 25 min.", "The learned potential PET-OMat, finite-difference Hessian to precondition DFT's relaxation, 2 runs: 11 s (28 atoms) and 12 s (14 atoms) on 4 vCPUs (AMD EPYC).", "VASP, PBEsol relaxation (14 atoms, 5×5×5 k-mesh, spin-polarised, 3 steps): 4.1 min on 16 vCPUs (AMD EPYC).", "VASP, PBEsol relaxation (28 atoms, 60 k-points, spin-polarised, 4 steps): 11 min on 32 vCPUs (Intel Xeon).", "VASP, PBEsol single point with band energies (28 atoms, 144 k-points, bands at 336 k-points, spin-polarised): 27 min on 32 vCPUs (Intel Xeon).", "Together these used 38 vCPU-hours."]}}